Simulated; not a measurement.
{"subject": "Segregation of S in place of Si to the metastable form of the coincidence interface of C54 TiSi2(001) with N-terminated TiN(111)", "series": ["Guests in place of Si at the metastable form of the coincidence interface of C54 TiSi2(001) with N-terminated TiN(111), in which the guest changes", "S in place of Si at the interfaces of TiSi2 (C54), in which the other material or the faces that meet changes"], "method": "Plane-wave PAW r²SCAN, at a cutoff of 510 eV, with no spin–orbit coupling, zero-point energy or entropy. The periodic cell has 253 sites and one guest for every 1.38 nm² of the interface, 12.6 Å from its images. Its size is fixed, and its second interface, whose atoms are held, is 11.9 Å away across the TiSi2. The learned potential PET-MAD proposed forms at the interface from 110 starts. r²SCAN relaxed 7 of those forms, mostly the likeliest to be lowest. The perfect crystal, in a cell of 96 sites, was searched likewise. Throughout, the perfect crystal included, the guest replaces one Si atom. It may prefer another sort of site, which isn't compared here. A guest beside a vacancy wasn't tried, and a large one may lie lower there. Nor was it tried on the sites of the TiN or inside that, where it may lie lower. Relaxations ran to 0.015 eV/Å, looser than the program's default, on 4 k-points with a Gaussian smearing of 0.25 eV. Each energy is a single point on 21 k-points, at a smearing of 0.15 eV, with a search for lower electronic states, extrapolated to no smearing. In those the program solves a few k-points and interpolates to the rest, which isn't its default, and the search's trials take a coarser mesh. The other cells' meshes are about as dense. The other methods are such single points on r²SCAN's lowest structures, scaled to their own volume of TiSi2: PBEsol (480 eV, lengths × 0.996) and RPBE (480 eV, lengths × 1.0114). Neighbours are an element's atoms up to 1.25 times as far as its nearest. A segregation energy is a form's energy less that of the guest's lowest form in the perfect crystal, so a negative one means that the interface binds it. Whether the guest would dissolve or precipitate isn't tested.", "known_errors": "In our tests on 6 cases at interfaces, twice the area moved the lowest segregation energy by 0.04 eV on average (8% of the mean size, and at most 0.11 eV), and the change in the work of separation by 0.07 eV on average (8% of the mean size, and at most 0.18 eV). Harder searches on other potentials found a form over 0.05 eV lower, in the bulk or at the interface, in none of 20 random cases, and on the faces in 4 of 20. None of those tests had a compound wire or SiO2. ", "lab_check": "Too few measurements could be compared to pass or fail our segregation energies at interfaces. Against the only one, a loosely measured enthalpy at Al's interface with Al₂O₃, r²SCAN bound the guest too weakly, by 57% of the measured size.", "clean_interface": {"method": "r²SCAN", "surface_cells_of_wire_and_partner": [7, 19], "angle_between_their_shortest_lattice_vectors_deg": 4.2, "wire_strain_percent": 0, "partner_principal_strains_percent": [-3.1, -3.6], "wire_thickness_A": 11.9, "partner_thickness_A": 9.1, "wire_atoms_in_a_full_layer": 21, "wire_atoms_added_at_the_interface": -6, "wires_outer_layers": [{"atoms": 15, "spacing_from_the_partners_first_layer_A": 1.22}], "pairs_across_the_interface": {"Si-N": {"shortest_A": 1.71, "within_2.18_A": {"pairs_per_nm2": 15.3, "mean_A": 1.82}}, "Si-Ti": {"shortest_A": 2.61, "within_3.25_A": {"pairs_per_nm2": 13.1, "mean_A": 2.88}}, "Ti-N": {"shortest_A": 1.96, "within_2.77_A": {"pairs_per_nm2": 10.9, "mean_A": 2.06}}, "Ti-Ti": {"shortest_A": 2.81, "within_3.84_A": {"pairs_per_nm2": 10.9, "mean_A": 2.97}}}, "work_of_separation_J_m2": 3.77, "parted_face": "The faces keep the interface's own arrangement or number of atoms, so they aren't both perfect.", "work_of_adhesion_against_a_perfect_face_J_m2": 3.34, "work_of_parting_one_layer_within_the_wire_J_m2": 2.65, "found_by": "learned potentials' searches over translations and the number of the wire's formula units, with the lowest forms relaxed in r²SCAN. The orientation and termination were chosen, and the interface was kept sharp.", "antisites": "The clean interface already has Ti near a site of the crystal's Si (0.5 Å from the plane). Sites here are named by their atoms in the clean cell. So a guest or vacancy in such an atom's place is really on the other sublattice, and its binding includes that antisite's removal, while the other element in its place restores the crystal's order."}, "doubts": ["Some of these results are doubtful; see the notes after them."], "in_the_perfect_crystal": [{"form": "in place of Si", "r²SCAN": {"site_without_the_guest": {"neighbours": "5 Si at a mean 2.66 Å and 5 Ti at a mean 2.67 Å", "Voronoi_volume_A3": 13.9}, "guest_to_neighbours_A": {"Ti": [2.47, 2.48, 2.66, 2.66, 2.74], "Si": [2.63, 2.64, 2.71, 2.92, 2.92, 3.22, 3.22, 3.24, 3.25]}, "guest_Voronoi_volume_A3": 14.2, "largest_move_of_the_host_A": 0.13, "guest_Bader_charge_e": -1.15}}], "at_the_interface": [{"form": "in place of Si, 2.9 Å from the plane", "such_places_per_nm2": 0.73, "r²SCAN": {"site_without_the_guest": {"neighbours": "5 Si at a mean 2.77 Å and 5 Ti at a mean 2.63 Å", "Voronoi_volume_A3": 14.6}, "guest_to_neighbours_A": {"Ti": [2.38, 2.47, 2.53, 2.65, 2.7], "Si": [2.68, 2.81, 2.9, 3.01, 3.18, 3.24, 3.27]}, "guest_Voronoi_volume_A3": 14.9, "largest_move_of_the_host_A": 0.17, "guest_Bader_charge_e": -1.22, "segregation_energy_eV": -0.93}}, {"form": "in place of Si, 2.7 Å from the plane", "such_places_per_nm2": 0.73, "r²SCAN": {"site_without_the_guest": {"neighbours": "5 Si at a mean 2.76 Å and 5 Ti at a mean 2.71 Å", "Voronoi_volume_A3": 15.6}, "guest_to_neighbours_A": {"Ti": [2.5, 2.51, 2.59, 2.64, 2.84], "Si": [2.81, 2.82, 2.84, 3.0, 3.21, 3.27, 3.32]}, "guest_Voronoi_volume_A3": 16.1, "largest_move_of_the_host_A": 0.17, "guest_Bader_charge_e": -1.18, "segregation_energy_eV": -0.72}}, {"form": "in place of Si, 2.7 Å from the plane", "such_places_per_nm2": 0.73, "r²SCAN": {"site_without_the_guest": {"neighbours": "4 Si at a mean 2.72 Å, 6 Ti at a mean 2.73 Å and 2 N at a mean 3.77 Å", "Voronoi_volume_A3": 15.6}, "guest_to_neighbours_A": {"Ti": [2.51, 2.6, 2.62, 2.65, 2.73, 2.74], "Si": [2.9, 2.92, 2.92, 2.98, 3.33, 3.39, 3.49], "N": [3.22]}, "guest_Voronoi_volume_A3": 15.9, "largest_move_of_the_host_A": 0.23, "guest_Bader_charge_e": -1.22, "segregation_energy_eV": -0.64}}, {"form": "in place of Si, 2.9 Å from the plane", "such_places_per_nm2": 0.73, "r²SCAN": {"site_without_the_guest": {"neighbours": "5 Ti at a mean 2.66 Å and 5 Si at a mean 2.74 Å", "Voronoi_volume_A3": 14.5}, "guest_to_neighbours_A": {"Ti": [2.4, 2.41, 2.62, 2.67, 2.69], "Si": [2.65, 2.82, 2.86, 2.93, 3.17, 3.24, 3.26]}, "guest_Voronoi_volume_A3": 14.8, "largest_move_of_the_host_A": 0.21, "guest_Bader_charge_e": -1.21, "segregation_energy_eV": -0.63}}, {"form": "in place of Si, 2.7 Å from the plane", "such_places_per_nm2": 0.73, "r²SCAN": {"site_without_the_guest": {"neighbours": "5 Si at a mean 2.71 Å, 5 Ti at a mean 2.70 Å and 3 N at a mean 3.83 Å", "Voronoi_volume_A3": 15.0}, "guest_to_neighbours_A": {"Ti": [2.47, 2.47, 2.64, 2.69, 2.74], "Si": [2.75, 2.76, 2.85, 2.92, 3.0, 3.27, 3.31], "N": [3.28, 3.99]}, "guest_Voronoi_volume_A3": 15.3, "largest_move_of_the_host_A": 0.2, "guest_Bader_charge_e": -1.17, "segregation_energy_eV": -0.49}}, {"form": "in place of Si, 2.7 Å from the plane (the roomiest site)", "such_places_per_nm2": 0.73, "r²SCAN": {"site_without_the_guest": {"neighbours": "5 Si at a mean 2.65 Å and 4 Ti at a mean 2.71 Å", "Voronoi_volume_A3": 16.2}, "guest_to_neighbours_A": {"Ti": [2.49, 2.57, 2.67, 2.7], "Si": [2.6, 2.75, 2.78, 2.87, 2.91, 3.17, 3.24]}, "guest_Voronoi_volume_A3": 16.7, "largest_move_of_the_host_A": 0.19, "guest_Bader_charge_e": -1.09, "segregation_energy_eV": -0.46}}, {"form": "in place of Si, 1.4 Å from the plane (the tightest site)", "such_places_per_nm2": 0.73, "r²SCAN": {"site_without_the_guest": {"neighbours": "3 N at a mean 1.84 Å", "Voronoi_volume_A3": 11.3}, "guest_off_that_site_A": 1.34, "guest_to_neighbours_A": {"Ti": [2.2, 2.38, 2.46], "Si": [2.37, 2.66], "N": [2.54, 2.7]}, "guest_Voronoi_volume_A3": 14.1, "largest_move_of_the_host_A": 0.43, "guest_Bader_charge_e": -1.13, "segregation_energy_eV": 0.87}}], "lowest_form": {"segregation_energy_eV": {"r²SCAN": -0.93, "PBEsol": -0.82, "RPBE": -0.87}, "agreement": "The methods agree on the sign. In r²SCAN, PBEsol and RPBE the interface binds the guest. They span 0.11 eV, or 12% of the largest."}, "cohesion": {"method": "The cell is parted between its two materials by 13 Å of vacuum, with a dipole correction, and relaxed. The change in the work of separation is the guest's energy on the faces less that in its lowest form at the interface (Rice and Wang's measure), so a positive one strengthens it and a negative one embrittles it. This is ideal brittle parting, with no plasticity, and it matters only as far as the guest gathers there. r²SCAN relaxed 5 of the potential's forms on the faces. The two materials stay joined at the cell's second interface.", "lab_check": "This sort missed its lab check, of the sign of a guest's effect on adhesion. With the guest in the lowest form that counted on either face, r²SCAN (in some cases r²SCAN+rVV10) had the right sign in 12 of 13 cases where it lowers a measured adhesion, and in 6 of 11 where it raises one (3 of 11 before we found values on oxides' faces unsound, and stopped counting them). With the guest kept on the wire's face those were 9 of 13 and 9 of 11. Most of the measurements are loose, and a bare face can be far more reactive than a real one.", "doubts": ["Some of these results are doubtful; see the notes after them."], "with_the_guest_on_the_face_of_the_wire": {"form": "in place of Si, in the outermost plane of the face of TiSi2", "r²SCAN": {"site_without_the_guest": {"neighbours": "4 Ti at a mean 2.61 Å and 3 Si at a mean 3.03 Å"}, "guest_off_that_site_A": 1.04, "guest_to_neighbours_A": {"Ti": [2.37, 2.37, 2.4, 2.72]}, "largest_move_of_the_host_A": 1.54, "guest_Bader_charge_e": -1.27, "change_in_work_function_eV": -0.22, "segregation_energy_eV": -3.17}, "change_in_work_of_separation_eV_per_guest": {"r²SCAN": -2.24, "PBEsol": -1.88, "RPBE": -2.17}, "at_this_coverage": {"r²SCAN": {"J_m2": -0.26, "percent_of_the_clean_work": -6.9}}, "agreement": "The methods agree on the sign. In r²SCAN, PBEsol and RPBE it lowers the work of this parting, which may not be the easiest. They span 0.36 eV, or 16% of the largest."}, "with_the_guest_on_the_face_of_the_other_material": "No form there counted, so there's no value, though that parting may be the easier one.", "notes_on_the_results": {"doubts": ["A form that counts on the faces moves three or more of the host's atoms by over 0.6 Å in this narrow cell, so its energy may depend on the coverage. ", "In r²SCAN and RPBE, on the faces, the cell without the guest is magnetic, which may be an artefact.", "The clean TiSi2 parts more easily within itself, so this isn't where the joint would break, and its own atoms may also gain by staying on the other face.", "So its faces are metastable, and the value of a guest that disturbs them is unsure by up to about 1.8 eV."]}}, "structure": {"about": "The lowest form at the interface, relaxed in r²SCAN, in Å, from the guest outwards. The interface is normal to z.", "cell": [[11.873, 4.132, 0.0], [2.315, 12.397, 0.0], [0.235, 0.012, 21.025]], "atoms": "S 0.00 0.00 0.00; Ti 1.02 -0.22 2.13; Ti 0.08 1.35 -2.06; Ti -2.20 1.25 0.03; Ti 0.11 -2.65 -0.04; Si 0.18 -1.45 -2.25; Ti 2.34 1.34 -0.05; Si -2.39 -1.48 0.17; Si 0.19 2.89 0.07; Si 2.64 -1.44 0.11; Si -2.39 -0.08 -2.10; Si 2.44 -0.09 -2.13; Si -2.23 0.10 2.39; N -0.80 -0.90 3.16; Si -0.76 -2.57 2.33; Si 1.63 2.46 2.09; N 0.92 1.47 3.37; Si -2.26 2.73 -2.08; Ti -2.23 -2.75 -2.12; Ti 2.05 -2.83 2.31; N 2.16 -1.16 3.43; Ti 2.49 -2.78 -2.15; Si 2.48 2.75 -2.20; N -2.08 1.59 3.42; Ti -1.11 -0.70 -4.24; Si -4.47 0.01 0.05; Si 3.96 1.18 1.79; Si 1.32 0.72 -4.27; Si -0.76 4.18 1.81; Si 0.03 4.09 -2.20; Si -2.16 -4.15 -0.09; Si 0.12 -4.17 -2.14; Si -2.43 4.02 0.11; Ti -0.64 0.79 4.62; Si 2.44 4.13 -0.15; Si 2.44 -4.15 0.08; N 0.46 -3.44 3.41; Si -1.14 2.04 -4.26; N -3.50 -0.80 3.32; Ti -3.38 2.73 2.28; Si 4.91 -0.17 0.08; Si 1.30 -2.11 -4.31; Si -3.77 -2.38 2.41; N -2.30 -3.23 3.18; Ti 0.65 -1.82 4.73; Ti 2.29 0.50 4.64; Si -4.66 -1.38 -2.04; Si 4.54 2.78 -0.04; N 3.83 1.26 3.49; Ti -4.71 1.36 -2.11; N -0.49 4.03 3.50; N 2.26 3.86 3.03; Ti 4.85 1.34 -2.08; Ti -4.69 -2.76 0.09; Si -4.72 2.72 0.06; Si -3.45 0.69 -4.18; Si 0.18 -5.49 0.05; Ti -2.20 -1.63 4.76; Ti 0.14 5.49 -0.10; Si 4.90 -1.42 -2.11; Ti 4.87 -2.81 0.07; Si -1.06 -3.49 -4.29; Ti 3.67 -0.72 -4.24; Ti 1.26 3.44 -4.34; Ti 0.96 3.14 4.65; Si -3.51 -2.14 -4.20; N 0.76 -0.17 5.89; Si 3.64 2.02 -4.27; Ti -3.59 0.97 4.69; Si 1.89 5.36 1.96; Ti -1.95 3.32 4.65; N 3.48 -3.69 3.45; Ti -2.55 -5.23 2.13; Ti 3.51 -2.00 4.70; N -2.12 0.03 5.90; Si 4.91 -2.98 2.55; N 5.04 -1.44 3.50; Si -2.20 -5.48 -2.19; N -4.97 1.98 3.35; Ti -0.91 -4.30 4.61; N -0.53 2.40 5.89; Ti 2.43 5.53 -2.21; Ti -3.50 3.44 -4.23; Si -1.04 0.67 -6.36; N -0.85 -2.61 5.91; N -3.39 4.34 3.49; Si -1.09 4.81 -4.30; Si -4.62 -4.18 -2.06; Si -4.74 4.05 -2.08; Ti 1.27 -0.67 -6.44; Ti 1.30 -4.87 -4.31; Si 3.73 -3.47 -4.28; Si 4.77 4.12 -2.16; N 2.38 2.20 5.85; Ti 1.89 -4.46 4.62; Ti 3.92 2.94 4.57; Si -1.07 -2.08 -6.33; N 2.03 -2.79 5.91; Si 1.24 2.04 -6.43; N -5.09 -3.08 3.46; N -1.06 -5.99 3.33; Ti 5.20 0.31 4.64; N 3.68 -0.39 5.92; Si 5.75 3.64 1.72; Ti -5.12 -1.44 4.67; Si -4.48 -5.54 0.08; Ti -3.44 -0.71 -6.28; Ti 4.76 5.45 0.03; Ti -0.72 -0.91 7.17; Ti -3.80 -4.07 4.73; Ti 0.88 1.45 7.12; N -3.42 2.61 5.93; Si 1.31 -3.44 -6.36; Ti -3.47 -4.87 -4.28; N -3.71 -2.36 5.91; N 5.45 3.62 3.44; Si 3.72 0.70 -6.36; Si -3.56 1.97 -6.23; Ti -1.17 3.39 -6.52; Si 3.67 4.82 -4.34; Ti -5.44 -4.75 2.29; Ti 2.15 -1.13 7.19; Si 3.60 -2.12 -6.38; N 1.11 4.79 5.85; Ti -2.01 1.64 7.18; Si 1.19 6.18 -4.36; Ti 2.65 5.54 4.58; N -4.00 -5.67 3.42; N -5.00 0.22 5.95; N 0.42 -5.21 5.87; Si -3.41 -3.40 -6.31; N -1.76 4.99 5.92; Ti 0.52 -3.50 7.13; Si -5.80 -3.47 -4.23; Ti -3.61 -0.71 7.17; N -2.43 -5.00 5.89; Ti 6.03 3.41 -4.23; Ti 3.75 1.26 7.10; N 5.26 1.99 5.88; Ti 3.62 3.40 -6.49; Ti -1.03 -4.82 -6.55; Si 1.25 4.90 -6.46; Ti -0.39 4.06 7.13; Ti -2.34 -3.31 7.15; N 4.92 -3.02 5.96; N 4.20 6.27 3.49; N 3.98 4.57 5.87; Ti 2.49 3.85 7.12; N -0.63 0.73 8.43; Ti -2.62 -6.66 4.61; Si 0.06 0.07 -8.57; Si 5.47 6.21 2.28; Ti -4.61 -6.94 -2.08; N 0.64 -1.85 8.41; N 2.25 0.53 8.39; Si 4.85 6.92 -2.11; Si -2.20 -1.43 -8.34; Ti 3.41 -3.74 7.18; Ti -2.36 1.35 -8.40; N -2.23 -1.64 8.42; Ti 5.06 -1.36 7.16; Si -5.89 -2.15 -6.33; Ti -4.88 1.90 7.22; Si 2.43 -1.38 -8.51; N 1.00 3.11 8.35; Ti -3.26 4.27 7.19; Ti 5.52 5.29 4.72; Ti 0.12 -2.76 -8.57; Ti 2.55 1.34 -8.60; N -3.51 0.96 8.46; Si -0.07 2.86 -8.77; N -1.89 3.33 8.43; N -5.31 -4.76 5.92; Ti -1.10 -5.96 7.08; N 3.55 -2.08 8.40; Ti -5.20 -3.09 7.16; N -0.97 -4.26 8.36; Si -5.87 -6.24 -4.23; Si -4.51 -0.13 -8.44; Si 5.96 6.14 -4.29; Ti -5.39 -6.45 4.70; Si 3.59 6.13 -6.52; Ti 5.37 3.66 7.13; Si -2.36 -3.82 -8.54; N 3.86 2.92 8.36; Si -3.51 -6.29 -6.45; N 1.91 -4.46 8.37; Ti 0.77 -0.19 9.65; Si 2.49 -3.88 -8.53; Si -2.86 3.82 -8.47; Si 2.34 4.16 -8.52; N -0.98 -0.96 -9.70; N 0.62 1.42 -9.73; Si 4.78 -0.16 -8.62; N 5.16 0.32 8.39; Ti -0.53 2.42 9.61; N -5.11 -1.41 8.40; Si -4.71 2.26 -8.48; Ti -2.17 0.02 9.72; Ti -5.85 -4.85 -6.44; Si 6.01 4.76 -6.39; Ti -3.95 -5.73 7.18; Ti -0.86 -2.61 9.67; N -3.83 -4.05 8.40; Ti -4.64 -2.68 -8.55; Ti 2.40 2.20 9.61; Si 4.94 2.68 -8.54; Ti 4.77 -2.79 -8.61; Ti 2.02 -2.78 9.64; Ti 3.66 -0.40 9.62; Ti 4.10 6.25 7.10; N 2.61 5.51 8.33; N -4.78 3.58 8.44; Ti -0.04 5.55 -8.79; N 1.92 -1.14 -10.22; Si 0.11 -5.71 -8.87; Ti -3.74 -2.38 9.65; Ti -3.41 2.64 9.72; N -2.21 1.66 -10.29; N 5.59 6.98 5.95; Ti 1.15 4.77 9.58; N -3.97 -0.77 -10.07; Ti 0.41 -5.21 9.55; Si -4.42 -5.25 -8.47; N -0.49 3.98 -10.14; Ti -5.03 0.24 9.68; N 0.29 -3.58 -10.33; N 3.53 1.26 -10.33; N -2.57 -6.68 8.40; Ti -1.73 5.00 9.71; Ti -2.45 -5.02 9.62; N -2.59 -3.41 -10.28; Ti 5.25 1.99 9.62; N 2.26 3.80 -10.25; N 4.81 -1.27 -10.09; Ti 4.93 -3.00 9.67; N 3.20 -3.73 -10.16; Ti 4.88 5.34 -8.75; N 5.46 5.33 8.43; Ti 3.97 4.58 9.65; Si -5.81 -7.53 -6.39; Ti 7.03 7.72 4.76; N -3.46 4.38 -10.05; Ti 5.98 7.53 -6.49; N -5.23 1.96 -10.17; N 5.06 3.64 -10.11; N -1.22 -5.96 -10.22; N -5.44 -6.45 8.43; Ti -5.30 -4.77 9.67; N -5.47 -3.13 -10.31; N -4.12 -5.79 -10.12; N 3.75 6.31 -10.15; Ti 5.58 7.02 9.68"}, "notes_on_the_results": {"doubts": ["The clean interface is only metastable. "]}, "run_times": ["relaxations with the learned potential PET-MAD, which propose the guest's sites, 3 runs (96 to 253 atoms): 54 to 1,901 s each on 16 vCPUs (AMD EPYC, Intel Xeon).", "r²SCAN relaxation, 2 runs (96 atoms): 71 to 152 s each on 8 vCPUs (AMD EPYC, Intel Xeon).", "r²SCAN single point, with a search for lower electronic states, in the DFT code, 2 runs (96 atoms): 318 to 828 s each on 8 vCPUs (AMD EPYC, Intel Xeon).", "PBEsol stresses of the perfect crystal, for its lattice, in the DFT code (6 atoms): 76 s on 16 vCPUs (AMD EPYC).", "PBEsol single point, with a search for lower electronic states, in the DFT code, 2 runs (96 atoms): 182 to 1,038 s each on 8 vCPUs (AMD EPYC, Intel Xeon).", "RPBE stresses of the perfect crystal, for its lattice, in the DFT code (6 atoms): 59 s on 16 vCPUs (AMD EPYC).", "RPBE single point, with a search for lower electronic states, in the DFT code, 2 runs (96 atoms): 148 to 357 s each on 8 vCPUs (AMD EPYC, Intel Xeon).", "r²SCAN relaxation, 2 runs (253 atoms): 16 to 58 s each on one H200.", "r²SCAN relaxation, 7 runs (253 atoms): 401 to 1,796 s each on 16 vCPUs (AMD EPYC, Intel Xeon).", "r²SCAN relaxation, 11 runs (253 atoms): 17 to 259 s each on one H100.", "r²SCAN single point, with a search for lower electronic states, in the DFT code (253 atoms): 701 s on 32 vCPUs (AMD EPYC).", "r²SCAN single point, with a search for lower electronic states, in the DFT code, 12 runs (253 atoms): 57 to 178 s each on one H100.", "PBEsol single point, with a search for lower electronic states, in the DFT code, 4 runs (253 atoms): 41 to 67 s each on one H100.", "PBEsol single point, with a search for lower electronic states, in the DFT code, 2 runs (253 atoms): 36 to 53 s each on one H200.", "RPBE single point, with a search for lower electronic states, in the DFT code, 4 runs (253 atoms): 41 to 76 s each on one H100.", "RPBE single point, with a search for lower electronic states, in the DFT code, 2 runs (253 atoms): 35 to 61 s each on one H200.", "r²SCAN single point, with a search for lower electronic states, in the DFT code (253 atoms): 93 s on one H200."]}